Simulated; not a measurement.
{"formula": "Tl3B3Se10", "space_group": "P-1", "property": "orbital make-up of the electronic states", "method": {"name": "r²SCAN, with Löwdin's projections of the states", "program": "our DFT code", "known_error": "In our tests on 61 crystals, our DFT code and VASP agreed within 0.05 eV on a centre and 1 point on a share nine times in ten, but another choice of orbitals often changes a share by 10 to 60% of itself, and typically moves a centre by 0.1 eV, or by 0.3 for an early metal's d and 0.7 for a metal's p."}, "notes": ["Our DFT code projects the states on free atoms' orbitals, made orthogonal by Löwdin's method, and our own script averages over energy, so counts and shares are approximate.", "A shell's centre is the mean energy of the middle 80% of its filled states, over all its element's atoms, and its marks are the means around their 10% and 90% points. Its count includes its share of the bonds, so a formally empty shell has one too.", "Energies are from the valence-band top, and states are counted down to −17 eV. A shell may have gaps between its marks, so its centre is a mean and needn't be a level. Weight in a distant band can pull a mark far out, and the centre too.", "The shares of the highest filled and the lowest empty state are means over any states that are degenerate with them. Those within 0.3 eV can differ, since a flatter band nearby can outweigh that state.", "The rest of the states lies in shells that aren't named, such as most elements' outer s, or in no orbital, as between the atoms.", "These states are calculated without spin–orbit coupling, which would split Se 4p and Tl 6p.", "The remaining notes are on the crystal's structure and ground state.", "The gap in r²SCAN is typically 20 to 30% too narrow, by our tests."], "caution": "The crystal's structure or ground state is in some doubt; see the notes after the results.", "structure": {"cell": {"a": 7.213, "b": 8.244, "c": 14.699, "alpha": 104.66, "beta": 94.97, "gamma": 93.57}, "sites": [["Tl", "2i", 0.014, 0.3728, 0.2943], ["Tl", "2i", 0.2663, 0.9411, 0.3433], ["Tl", "2i", 0.3207, 0.6807, 0.9782], ["B", "2i", 0.1051, 0.1237, 0.9164], ["B", "2i", 0.2587, 0.2216, 0.7409], ["B", "2i", 0.3602, 0.4177, 0.5893], ["Se", "2i", 0.0688, 0.2978, 0.8388], ["Se", "2i", 0.1416, 0.2499, 0.0562], ["Se", "2i", 0.1444, 0.0184, 0.1279], ["Se", "2i", 0.157, 0.2474, 0.6107], ["Se", "2i", 0.2233, 0.5612, 0.514], ["Se", "2i", 0.2964, 0.9714, 0.7238], ["Se", "2i", 0.3409, 1.0025, 0.8891], ["Se", "2i", 0.4704, 0.7426, 0.4862], ["Se", "2i", 0.4801, 0.6511, 0.2132], ["Se", "2i", 0.4785, 0.5719, 0.7157]], "relaxed_in": "r²SCAN", "starting_structure": "a measured one from the Crystallography Open Database"}, "values": {"filled_shells": {"Tl 6s": {"electrons_per_atom": 1.9, "centre_eV": -4.66, "lower_mark_eV": -5.9, "upper_mark_eV": -1.6}, "Tl 6p": {"electrons_per_atom": 0.9, "centre_eV": null, "lower_mark_eV": null, "upper_mark_eV": -0.6}, "B 2p": {"electrons_per_atom": 2.4, "centre_eV": null, "lower_mark_eV": null, "upper_mark_eV": -2.0}, "Se 4p": {"electrons_per_atom": 4.2, "centre_eV": -2.9, "lower_mark_eV": -6.7, "upper_mark_eV": -0.6}}, "shares_within_0.3_eV_of_the_valence_band_top_percent": {"Se 4p": 88, "Tl 6s": 5, "Tl 6p": 4, "B 2p": 2, "the rest": 2}, "shares_within_0.3_eV_of_the_conduction_band_bottom_percent": {"Se 4p": 61, "Tl 6p": 21, "B 2p": 4, "Tl 6s": 1, "the rest": 14}, "shares_of_the_highest_filled_state_percent": {"Se 4p": 93, "Tl 6p": 3, "Tl 6s": 1, "B 2p": 1, "the rest": 2}, "shares_of_the_lowest_empty_state_percent": {"Se 4p": 52, "Tl 6p": 29, "B 2p": 4, "the rest": 15}}, "ground_state": {"method": "r²SCAN", "program": "our DFT code", "energy_above_hull_meV_per_atom": 2, "magnetic_order": "none"}, "notes_on_the_results": {"notes": ["Part of Tl 6p lies far down, among the s bands, which pull its lower mark down to −13.5 eV, and can pull its centre too, which comes out at −3.50 eV, so neither is given as a value.", "Part of B 2p lies far down, among the s bands, which pull its lower mark down to −13.7 eV, and can pull its centre too, which comes out at −5.99 eV, so neither is given as a value.", "The remaining notes are on the crystal's structure and ground state.", "Its volume ends 5% larger than in the measured structure from which it began, which is beyond the usual error."]}, "run_times": {"this_property": ["Our DFT code, r²SCAN single point with density of states (32 atoms, 48 k-points, 224-point k-mesh for the density of states): 3.8 min on 16 vCPUs (AMD EPYC)."]}}